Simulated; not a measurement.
{"material": "A free film of monoclinic (P2₁/c) Hf0.5Zr0.5O2 with (001) faces, 2 layers of cations thick, at its crystal's own lattice, with 2 × (O replaced by 2 F) on each face of the cell", "series": ["A free film of monoclinic (P2₁/c) Hf0.5Zr0.5O2 with (001) faces, 2 layers of cations thick, at its crystal's own lattice, with both faces ended alike. What changes is the ending.", "A free film of monoclinic (P2₁/c) Hf0.5Zr0.5O2 with (001) faces, at its crystal's own lattice, with 2 × (O replaced by 2 F) on each face of the cell. What changes is the thickness.", "A free film of a compound in the phase monoclinic (P2₁/c) with (001) faces, 2 layers of cations thick, at its crystal's own lattice, with 2 × (O replaced by 2 F) on each face of the cell. What changes is the compound.", "A free film of Hf0.5Zr0.5O2 with faces that come from the fluorite cube's {100}, 2 layers of cations thick, at its crystal's own lattice, with 2 × (O replaced by 2 F) on each face of the cell. What changes is the phase and its face."], "method": "Plane-wave PAW DFT in VASP 6.6.1, with static nuclei and a 600 eV cutoff, on a neutral periodic film of Hf2Zr2F8O4 with 14 Å of vacuum and a dipole correction. It was cut from the crystal's r²SCAN+rVV10 structure (indexed on a cell of 5.109, 5.208 and 5.269 Å at 90.0°, 99.2° and 90.0°), with a face of 5.109 × 5.208 Å at 90.0°. Hf and Zr fill alternate planes, which cross the film. Energies are on a 2×2 k-mesh that is shifted off Γ. Levels are on a 2×2 one with Γ, which can miss a band's edge, and so are HSE06's energies, as differences from r²SCAN+rVV10's. One-shot HSE06 is HSE06's energy and levels on r²SCAN+rVV10's orbitals, without self-consistency. There is no vibrational energy, substrate or electrode. The learned potential PET-MAD, with an electrostatic term of ours, relaxed 1038 arrangements of a face on 1 cut of the crystal, with the inside held, and then 12 whole films. It also relaxed 5 starts made from the forms that like films take at another thickness or strain, in a smaller cell or in a like compound, or from its own with Hf and Zr exchanged. This film comes from such a start. With steps from PET-MAD, r²SCAN+rVV10 relaxed 4 structures, and this is the lowest that keeps the phase. The others ended +0.00, +0.04 and +0.04 eV from it. No larger cell was searched, and no other phase unless this film or a like one fell into it. Every atom was free, with no symmetry. The other functionals' values are single points on that structure and on its crystal's. By our own marks, a film keeps its phase if at most a twentieth of its middle layers' bonds break, as few are new, and as vectors they lie within 0.42 Å of the crystal's on average. A bond that moves by over 1.2 Å counts as broken.", "known_errors": ["We have no measured energy for this sort of ending.", "The crystals' ionisation energies in HSE06, one-shot or self-consistent, against 9 from photoemission on oxides and GaN: 7% off on average (our mark is 10%), and 3 are too large in size; the changes between them are 71% off (mark 50%), and 24 of 27 go the right way. This missed our marks.", "A search with twice the effort, from another seed, found a lower form, by over 0.02 J/m², in 3 of 34 films with an ending or moved ions that keep their phase. The largest gain was 0.09 J/m², or 8% of their mean surface energy.", "The records give the forms so found, but a film with no such start may have missed as much.", "In PBEsol, Quantum ESPRESSO's energies for each area differ from VASP's by 1.1% on average, in 82 of our bare films.", "On average over the 306 of our bare Hf0.5Zr0.5O2 films that had both, one-shot HSE06 differs from self-consistent HSE06 by 0.2% in the energy for each area, +0.05 eV (+0.6%) in the ionisation energy and +0.13 eV (+2.4%) in the gap."], "doubts": ["Some of these results are doubtful; see the notes after them."], "thickness_at_the_crystal's_density_nm": 0.52, "r²SCAN+rVV10_phase": "Of the 14 bonds that its middle has as cut, it has broken 0, and it has made 0 new. As vectors they lie 0.28 Å from the crystal's. The coordination there is 6.5. So it keeps its phase.", "energies": {"about": "The film's energy over that of its crystal and the gases, for the area of its two faces, so it's their mean. The cell takes up 8 HF and gives off 4 H2O, as free molecules at 0 K.", "surface_energy_J_per_m2": {"r²SCAN+rVV10": -0.999, "r²SCAN": -1.125, "PBEsol": -0.926, "LDA": -1.04, "one-shot HSE06": -0.996, "HSE06": -1.001}, "the_compound's_usual_phase": "monoclinic (P2₁/c)", "the_film's_energy_over_that_phase's_crystal_and_the_gases_meV_per_cation": {"r²SCAN+rVV10": -829.1, "r²SCAN": -933.9, "PBEsol": -768.3, "LDA": -863.1, "one-shot HSE06": -826.6, "HSE06": -831.1}, "its_own_crystal's_part_of_that_meV_per_cation": {"r²SCAN+rVV10": 0.4, "r²SCAN": 0.3, "PBEsol": 0.1, "LDA": 0.3, "one-shot HSE06": 0.1, "HSE06": 0.1}, "coverage": "7.52 × (O replaced by 2 F) per nm²", "energy_of_the_change_from_the_bare_film_eV": {"for": "each (O replaced by 2 F)", "r²SCAN+rVV10": -2.59, "r²SCAN": -2.509, "PBEsol": -2.271, "LDA": -2.584, "one-shot HSE06": -2.298, "HSE06": -2.3, "methods_agree_on_the_sign": "yes"}}, "r²SCAN+rVV10_stress": {"about": "The film's stress beyond its crystal's, as the mean of its two faces. It's positive where a face would shrink, and x is along the cell's first axis.", "surface_stress_N_per_m": {"xx": -0.45, "yy": 0.98, "xy": -0.2}}, "levels_eV": {"the_top's_vacuum_over_the_bottom's": {"r²SCAN+rVV10": -0.06, "r²SCAN": -0.06, "PBEsol": -0.07, "LDA": -0.05, "HSE06": -0.05}, "about_the_edges": "Against the vacuum beside each face. The film's own edges are its last filled and first empty levels, wherever in the film they lie. The crystal's edges are those of the bulk, placed by the mean potential at the middle layers' cations, so they leave out surface states and confinement.", "the_film's_own_edges": {"r²SCAN+rVV10": {"top": {"ionisation_energy": 9.64, "electron_affinity": 4.32}, "bottom": {"ionisation_energy": 9.7, "electron_affinity": 4.38}, "gap": 5.32}, "one-shot HSE06": {"top": {"ionisation_energy": 10.41, "electron_affinity": 3.8}, "bottom": {"ionisation_energy": 10.47, "electron_affinity": 3.86}, "gap": 6.61}, "HSE06": {"top": {"ionisation_energy": 10.53, "electron_affinity": 4.0}, "bottom": {"ionisation_energy": 10.58, "electron_affinity": 4.05}, "gap": 6.53}}, "the_crystal's_edges": {"r²SCAN+rVV10": {"top": {"ionisation_energy": 9.6, "electron_affinity": 5.27}, "bottom": {"ionisation_energy": 9.66, "electron_affinity": 5.34}, "gap": 4.32}, "one-shot HSE06": {"top": {"ionisation_energy": 10.33, "electron_affinity": 4.82}, "bottom": {"ionisation_energy": 10.39, "electron_affinity": 4.89}, "gap": 5.51}, "HSE06": {"top": {"ionisation_energy": 10.45, "electron_affinity": 5.04}, "bottom": {"ionisation_energy": 10.5, "electron_affinity": 5.09}, "gap": 5.41}}, "change_in_the_crystal's_ionisation_energy_from_the_bare_film_as_the_faces'_mean": {"r²SCAN+rVV10": 2.3, "one-shot HSE06": 2.29, "HSE06": 2.42, "methods_agree_on_the_sign": "yes"}}, "r²SCAN+rVV10_structure": {"about": "Coordinations are Hoppe's effective ones, with their weighted bond lengths. An anion's charge is Bader's, with its hydrogens'. A face's anions are those down to 1.2 Å under its outer layer of cations.", "space_group_within_0.05_A": "P1", "its_cut_leaves_two_like_faces": true, "the_crystal": {"coordination": 6.7, "bond_A": 2.134, "bader_charge_e": 2.66, "anions": ["4 O on 3 cations at 2.09 Å, -1.31 e", "4 O on 4 cations at 2.20 Å, -1.36 e"]}, "layers_of_cations_from_the_top": {"coordination": [6.5, 6.6], "bond_A": [2.089, 2.092], "bader_charge_e": [2.76, 2.76]}, "spacings_between_them_A": [2.649], "their_changes_from_the_crystal's_percent": [1.9], "each_face's_anions_and_any_foreign_ones_inside": {"top": ["1 F on 1 cation at 1.90 Å, -0.66 e", "3 F on 2 cations at 2.10 Å, -0.74 e", "1 O on 3 cations at 2.09 Å, -1.31 e"], "bottom": ["1 F on 1 cation at 1.90 Å, -0.67 e", "3 F on 2 cations at 2.09 Å, -0.74 e", "1 O on 3 cations at 2.08 Å, -1.31 e"]}, "cell_A": [[5.109, 0.0, 0.0], [0.0, 5.208, 0.0], [0.0, 0.0, 20.4]], "fractional_positions": {"F": "0.1194 0.8599 0.6558; 0.6706 0.6878 0.6190; 0.6335 0.1874 0.6157; 0.1660 0.2907 0.5937; 0.3543 0.7241 0.4050; 0.8804 0.8303 0.3826; 0.8324 0.3233 0.3790; 0.3879 0.1512 0.3442", "Zr": "0.9383 0.9561 0.5785; 0.0191 0.5500 0.4480", "Hf": "0.4968 0.4591 0.5496; 0.5775 0.0539 0.4204", "O": "0.1999 0.7261 0.5287; 0.7995 0.2552 0.5005; 0.7125 0.7534 0.4974; 0.3153 0.2809 0.4703"}}, "notes_on_the_results": {"doubts": ["The bare film that its change counts from is only metastable, 0.45 J/m² over one that has left the phase, in r²SCAN+rVV10."]}, "run_times": ["a crystal's r²SCAN+rVV10 relaxation in VASP, with steps from PET-MAD, 6 runs (12 to 24 atoms): 246 to 776 s each on 16 vCPUs (AMD EPYC, Intel Xeon).", "a search of the faces with the learned potential PET-MAD, 5 runs (12 to 16 atoms): 91 to 210 s each on 16 vCPUs (AMD EPYC, Intel Xeon).", "a film's r²SCAN+rVV10 relaxation in VASP, with steps from PET-MAD, 9 runs (12 to 16 atoms): 172 to 770 s each on 8 vCPUs (AMD EPYC).", "relaxations with the learned potential PET-MAD, 4 runs (12 to 16 atoms): 18 to 35 s each on 8 vCPUs (AMD EPYC, Intel Xeon).", "a film's single points in VASP, in r²SCAN+rVV10, r²SCAN, PBEsol and the LDA, with Bader's charges by critic2, 2 runs (12 to 16 atoms): 183 to 283 s each on 8 vCPUs (Intel Xeon).", "a film's one-shot HSE06 single point in VASP, after one in r²SCAN+rVV10, 2 runs (12 to 16 atoms): 96 to 131 s each on 16 vCPUs (AMD EPYC).", "a film's HSE06 single point in VASP, after one in r²SCAN+rVV10, 2 runs (12 to 16 atoms): 275 to 537 s each on 16 vCPUs (AMD EPYC, Intel Xeon).", "a crystal's single points in VASP, in r²SCAN+rVV10, r²SCAN, PBEsol and the LDA, with Bader's charges by critic2 (12 atoms): 230 s on 8 vCPUs (AMD EPYC).", "a crystal's one-shot HSE06 single point in VASP, after one in r²SCAN+rVV10, 3 runs (12 atoms): 151 to 210 s each on 8 vCPUs (AMD EPYC).", "a crystal's HSE06 single point in VASP, after one in r²SCAN+rVV10 (12 atoms): 619 s on 16 vCPUs (Intel Xeon).", "a crystal's single points in VASP, in r²SCAN+rVV10, r²SCAN, PBEsol and the LDA, with Bader's charges by critic2, 2 runs (12 atoms): 261 to 322 s each on 16 vCPUs (AMD EPYC).", "a crystal's HSE06 single point in VASP, after one in r²SCAN+rVV10, 2 runs (12 atoms): 861 to 929 s each on 32 vCPUs (AMD EPYC).", "a molecule's r²SCAN+rVV10 relaxation in VASP, and its single points in the other functionals, 2 runs (2 to 3 atoms): 457 to 496 s each on 16 vCPUs (AMD EPYC)."]}